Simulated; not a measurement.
{"formula": "AgZn2GaTe4", "space_group": "I-42m", "property": "large polarons", "method": {"name": "r²SCAN+rVV10, by Fröhlich's model and Feynman's solution of it, from the band masses, the Born charges and the vibrations at Γ, with the response to a field in r²SCAN", "program": "dft", "known_error": "In our tests on six simple semiconductors and halides, the electrons' coupling lay within 20% of the value that follows from measurements in five (listed by Devreese, arXiv:cond-mat/0004497) and was half of it in CuCl (whose measured phonon we took from memory), and holes, edges of d or f bands and compounds of Pb, Bi or Po weren't tested."}, "notes": ["Spin–orbit coupling is left out. Where an edge is made of the levels of Te, other than s levels, it can change that carrier's mass severalfold, and the other values change with the mass.", "Masses are in electron masses, at the polar phonons' energy from each band edge, and α is the Fröhlich coupling. The model leaves out short-range forces, which can trap a carrier whatever its α.", "The remaining notes are on the crystal's structure and ground state.", "r²SCAN+rVV10 puts Cu's and Ag's filled d levels too high, so such a compound's gap is typically 0.6 to 1.1 eV too narrow, and can close.", "With spin–orbit coupling a gap in r²SCAN+rVV10 is usually too narrow, so it needn't be nearer the real one than the gap without."], "caution": "Some of these results are doubtful; see the notes after them.", "values": {"electron_frohlich_coupling": 0.181, "electron_polaron_binding_meV": 4.4, "electron_polaron_mass_m_e": 0.11, "hole_frohlich_coupling": 0.375, "hole_polaron_binding_meV": 9.1, "hole_polaron_mass_m_e": 0.49, "mean_longitudinal_polar_phonon_meV": 24}, "structure": {"cell": {"a": 6.201, "c": 12.104}, "sites": [["Ag", "2a", 0, 0, 0], ["Zn", "4d", 0, 0.5, 0.25], ["Ga", "2b", 0, 0, 0.5], ["Te", "8i", 0.2411, 0.2411, 0.3717]], "relaxed_in": "r²SCAN+rVV10", "starting_structure": "a guess, made by putting other elements into a structure that a learned potential had relaxed, and scaling its cell"}, "ground_state": {"method": "r²SCAN+rVV10", "program": "dft", "energy_above_hull_meV_per_atom": 5, "magnetic_order": "none"}, "notes_on_the_results": {"notes": ["ε∞ is 8.77 and ε₀ is 11.1, and 1/ε∞ − 1/ε₀, as a mean over directions, is 0.0240. The longitudinal polar modes that screen most lie between 23 and 27 meV.", "Electrons, at Γ: the conductivity mass is 0.10, and α uses ⟨√m⟩² = 0.10. Summed over the polar modes, α is 0.18, and with a mean phonon of 24 meV the length √(ħ/2mω) is 39.6 Å. The polaron is bound by 4.4 meV, and its mass is 0.11.", "Holes, at Γ: the conductivity mass is 0.45, and α uses ⟨√m⟩² = 0.43. Summed over the polar modes, α is 0.37, and with a mean phonon of 24 meV the length √(ħ/2mω) is 19.1 Å. The polaron is bound by 9.1 meV, and its mass is 0.49. By direction and band, the masses run from about 0.10 to 0.96 or more, so one mass stands for them only roughly.", "Each band within 0.12 eV of an edge is calculated out to 0.4 Å⁻¹ from it, and interpolated smoothly between the calculated directions. The conductivity mass is from the carriers' mean squared speed in those bands, by Boltzmann's weights. Their kT is set to two fifths of the phonons' energy, so that a parabolic band's current would be carried at that energy.", "For the coupling and the range of masses, a band is taken as a parabola in each direction, which understates α and the polaron's mass where it flattens further out. Where it doesn't reach the phonons' energy, the parabola is fitted where it comes nearest to that, and is rough. In the coupling, a split-off band counts by its Boltzmann factor at 300 K, or is left out if it's over 0.04 eV away and flat in some direction. A polaron's mass is the conductivity mass times the factor that Feynman's whole solution gives for the ellipsoid that best fits its band.", "With so narrow a calculated gap, ε∞ and a light band's mass can be far off, and the polarons' values with them."]}, "run_times": {"this_property": ["r²SCAN+rVV10 finite-difference Γ-point phonons with their ground state (8 atoms, 5×5×5 k-mesh): 62 s on 16 vCPUs (AMD EPYC).", "r²SCAN DFPT permittivity and Born charges with their ground state (8 atoms, 5×5×5 k-mesh, further k-points of its own for the field's response): 54 s on 16 vCPUs (AMD EPYC).", "r²SCAN+rVV10 single point with band energies, 2 runs (8 atoms, 36 k-points): 7 s (bands at 10 k-points) and 16 s (bands at 49 k-points) on 4 vCPUs (AMD EPYC).", "r²SCAN+rVV10 single point with band energies (8 atoms, 36 k-points, bands at 169 k-points): 2.1 min on 4 vCPUs (Intel Xeon).", "Together these used 41 vCPU-minutes."]}}